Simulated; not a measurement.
{"title": "A matched pair for the selective deposition of Ru: Ru(EtCp)₂, with aniline as the inhibitor, on oxidised Ru and on SiOCH", "precursor": "Ru(EtCp)₂ [bis(ethylcyclopentadienyl)ruthenium]", "inhibitor": "aniline", "co-reactant": "H₂ [hydrogen]", "series": ["Selective deposition: Ru(EtCp)₂ [bis(ethylcyclopentadienyl)ruthenium], after aniline, on two surfaces. The first is each member in turn, and the second is methylated amorphous SiO₂ (a model of SiOCH), with 2.8 Si–CH₃ and 1.4 OH per nm²", "Selective deposition: Ru(EtCp)₂ [bis(ethylcyclopentadienyl)ruthenium], after each inhibitor, on two surfaces. The first is a disordered RuO₂ layer on Ru(0001), with 3.8 OH per nm² (a model of ruthenium's native oxide), and the second is methylated amorphous SiO₂ (a model of SiOCH), with 2.8 Si–CH₃ and 1.4 OH per nm²"], "method": "Plane-wave PAW DFT, on periodic slabs. Learned potentials quenched any glass and proposed the poses and paths, and r²SCAN+rVV10 refined the lowest, so it gives the structures, bond lengths and charges. The other functionals' energies are single points on those structures, with hybrids only where the slab has a gap. A lower pose or path may exist, and only a few sorts of first reaction were searched. On a layer those were up to three sorts at what is left of the surface, and one attack on the inhibitor.", "known_errors": "Such calculations failed our test of whether they predict a measured selectivity. A kinetic rule, which we fixed beforehand, turned their energies into a call of growth on one surface, on the other, or with no selectivity. It was right for 22 of 50 published cases (44%), where always saying “no selectivity” is right for 25. Of the 25 selective cases it got 6 and had 3 backwards, and it called 9 of the other 25 selective. Where all the functionals agreed it was right for 19 of 38. On 24 further cases it got 11, as does that same guess. This tests the slabs, the energies and that rule together, and says nothing of any one energy's accuracy. The simpler comparisons of rates that are given here weren't tested themselves, and neither they nor the methods' agreement should be read as a forecast of whether or where a film grows. Each surface is one small, ideal patch, which is taken to stay as it is. A rate is that of the most reactive site that was found, however scarce, so a face with few such sites can seem as reactive as one with many. Steps, grain boundaries, dirt, later reactions, the precursor's decomposition in the gas and the growth of nuclei are left out, so a ratio of first steps' rates isn't a film's selectivity. This method's transition states missed our check against measurements: r²SCAN+rVV10 put 18 of 19, mostly of small molecules on silicon and metals, lower against the gas than experiments do, and was off by 0.38 eV on average (76% of their mean size, or 3.7 decades in a rate at 250 °C), and rev-vdW-DF2 by 0.30 eV (59%). A second check judged r²SCAN+rVV10's mean errors by pass marks that we fixed beforehand. Its measurements are mostly of small molecules, and its desorptions mostly of weakly bound ones, near 200 K. The 55 free-energy barriers to desorption from metals were 22% off, mostly too high, which passes, but is no better than guessing one value for all (rev-vdW-DF2 was 30% off, mostly too low, and misses). Without Au and Ag r²SCAN+rVV10's error is 32%, which would miss. The 31 on bare oxides and graphite were 18% off, which passes (rev-vdW-DF2 was 29% off, and misses). The 20 prefactors of desorption were 1.5 decades off, mostly too high, which only just passes, but is no better than guessing one value for all. The 16 free-energy barriers to a first reaction on metals were 26% off, mostly too low, which misses (rev-vdW-DF2 was 26% off, mostly too low, and misses). The 14 free-energy barriers to a layer's decomposition on metals were 51% off, mostly too high, which misses, and is no better than guessing one value for all (rev-vdW-DF2 was 50% off, and misses). The worst was four times too high, in a perfect layer that left its fragments no free site, and 3 more layers gave no value. The 10 chances that a precursor reacts at a collision were 4.2 decades off, too high in 8, which misses, and is no better than guessing one value for all (rev-vdW-DF2 was 4.0 decades off, too high in 8, and misses). About half of those references are our estimates from the dose that saturates a face, whereas the calculation is for its best site. The 12 chances that H₂ or CH₄ reacts at a collision with a metal were 1.6 decades off, too high in 12, which passes (rev-vdW-DF2 was 1.0 decades off, too high in 10, and passes). The 43 full layers' densities were 27% off, which misses. On metals the outcome was right for 42 of 43 molecules that react on heating, and 18 of 27 that leave whole, which misses. Another 5 of its slowest cases hadn't ended. No rate was checked for a precursor of Mo, Ru or Hf, on a native oxide, or for any precursor on a layer. The SiOCH slab may not be in its lowest form. ", "definitions": "Energies are electronic ones, in eV, with no zero-point term. A binding energy, a top and a reaction energy count from the surface and the molecule apart, and are negative where they lie lower. A reaction's top is its highest saddle, or what stands in for one, and its products may lie higher still. Its barrier is that top above the whole molecule's bound state, as it's given. No barrier was searched between that state and the gas or a path's start, so the desorption barrier is taken as the binding's size. A reaction's values are those of the site where its path was followed, and its product may lie lower at another. A table of the fastest reaction's rates takes each method's own fastest at each temperature. But on a layer each reaction's way in from the gas was followed too, and gives the top where it's the harder step. A layer's loss counts from the intact layer, with any co-reactant apart. It's that of one of the better-held molecules, so a weaker one may go sooner, and the last ones later. A method that has no value for it is given r²SCAN+rVV10's in the fates. Those and the uptakes are a freshly dosed layer's, before any co-reactant. A star marks what is bound to the surface, and ·H a molecule or ligand that has taken up a hydrogen.", "rates": {"about": "Rates are by transition-state theory, from each named method's energies on r²SCAN+rVV10's structures, with a value for each temperature. The spread is the range of the methods' logarithms. rev-vdW-DF2 and optB88-vdW are close kin, so their agreement shows little. Gases are ideal, with their translation, rigid rotation, symmetry number and spin. Calculated vibrations are r²SCAN+rVV10's harmonic ones, of the whole molecule and of the surface's light atoms that it engages. A small imaginary one counts as real, and any under 50 cm⁻¹ is raised to that. Estimated vibrations come from a rule of ours, which turns a gas's rigid motions into soft vibrations and is fitted to calculated ones, so their prefactors are only typical ones. On 919 calculated states, most of them outside that fit, it misses the free energy's thermal part by 12% on average (about 13-fold in a rate at 280 °C), and by far more with bulky ligands, so it's shifted to match a like calculated state where there is one. For a bulky precursor that is bonded or reacting on an insulator's layer, that shift instead comes from fits of ours to how tightly its structure is held, made on about 4,000 calculated states. With each face left out in turn, they miss those states' thermal part by 5% on average (about threefold in a rate at 250 °C). They're less sure in the most crowded states, and at a top that is no saddle. On a conductor's layer the same fits are used, and are less sure, since they were made on insulators. They're corrected there by half of their mean miss on the clean face, for that precursor or else for others. Every site is taken to cover 0.2 nm², to match the calculated one, to ignore its neighbours and to trap each molecule that strikes it while it's empty. Desorption follows from that by detailed balance. “At once” marks a constant over kT/h, about 10¹³ s⁻¹, where this theory fails and no spread is given. A reaction's rate is how fast an unreacted site is converted for good, if that were its only reaction. A product can fall back until its by-product leaves, or until a further step uses it up, which is assumed to take a second. Only the time that a site spends unreacted is counted, so a rate can exceed that step's. A layer's group that leaves as a molecule counts as lost only once it's in the gas. The rate includes the wait for a molecule, so it can't exceed the collisions, and methods that all reach that limit may still differ on the barrier. Tunnelling, other conformers and a weakly bound molecule's free gliding are left out, so the spread isn't the whole error. These are single steps on an ideal face, and not rates of growth.", "celsius": [150, 250, 350], "pressures_Pa": {"precursor": 10, "inhibitor": 100, "co-reactant": 100}}, "surfaces": {"oxidised Ru": {"is": "a disordered RuO₂ layer on Ru(0001), with 3.8 OH per nm² (a model of ruthenium's native oxide)", "note": "This is one patch of 1.6 nm², whose sites differ from each other and from other patches', and it has many forms of much the same energy. Its thickness and oxygen content were set, and not calculated. In r²SCAN+rVV10 some of its Ru have weak moments, which weren't checked against a measurement.", "work_function_eV": {"r²SCAN+rVV10": 5.54}}, "SiOCH": {"is": "methylated amorphous SiO₂ (a model of SiOCH), with 2.8 Si–CH₃ and 1.4 OH per nm²", "note": "This is one patch of 1.5 nm² of one glass, whose sites differ from each other and from other patches'. It has strained small rings, and hollows about 5 Å deep. Its methyls are all on top, where a real low-k film also has them inside, and often pores.", "slab's_band_edges_from_the_vacuum_eV": {"r²SCAN+rVV10": {"highest_filled": -7.73, "lowest_empty": -1.43}, "HSE06-D3(BJ)": {"highest_filled": -8.57, "lowest_empty": -1.24}}}}, "precursor_on_the_clean_surfaces": {"SiOCH": {"cell": "1.45 nm², 109 atoms before the gas, 1×1 k-points and 540 eV", "whole_molecule": {"shortest_distances_Å": {"its C to the face's H": 2.1}, "bader_charge_of_the_bound_molecule_e": 0.03, "binding_energy_eV": {"r²SCAN+rVV10": -0.84, "rev-vdW-DF2": -0.77, "optB88-vdW": -1.1, "HSE06-D3(BJ)": -0.97, "ωB97M-V": -0.9, "spread": "0.33 eV (39%)"}, "vibrations": "calculated", "desorption": {"log10_prefactor_per_second_at_250_C": 17.3, "log10_rate_constant_per_second": {"r²SCAN+rVV10": [8.6, 10.3, 11.4], "rev-vdW-DF2": [9.3, 10.9, 11.9], "optB88-vdW": [5.5, 7.8, 9.3], "HSE06-D3(BJ)": [7.0, 9.0, 10.3], "ωB97M-V": [7.8, 9.6, 10.8], "spread": [3.8, 2.6]}}}, "fastest_reaction_by_r²SCAN+rVV10_at_250_C": {"equation": "O–H* + Ru(EtCp)₂ → O–Ru(EtCp)* + EtCpH", "doubts": ["Some of these results are doubtful; see the notes after them."], "sort": "exchange of its EtCp with the face's O–H", "lengths_at_its_top_Å": {"O–H, parting": 1.24, "H–C, forming": 1.35, "Ru–O, forming": 2.17}, "desorption_barrier_of_the_by_product_eV": {"r²SCAN+rVV10": 1.73, "rev-vdW-DF2": 1.62, "optB88-vdW": 1.71, "HSE06-D3(BJ)": 1.57, "ωB97M-V": 1.57, "spread": "0.16 eV (9%)"}, "vibrations": "calculated", "log10_prefactor_per_second_at_250_C": 12.2, "notes_on_the_results": {"doubts": ["A stretch of its way has no located saddle, and a higher one may lie there."]}}}}, "inhibitor_on_the_clean_surfaces": {"oxidised Ru": {"whole_molecule": {"shortest_distances_Å": {"its N to the face's Ru": 2.12, "its H to the face's O": 1.83}, "its_most_stretched_bond": "N–C, by 3%", "bader_charge_of_the_bound_molecule_e": 0.29, "binding_energy_eV": {"r²SCAN+rVV10": -1.9, "rev-vdW-DF2": -1.52, "optB88-vdW": -1.77, "spread": "0.38 eV (20%)"}, "vibrations": "calculated", "desorption": {"log10_prefactor_per_second_at_250_C": 18.4, "log10_rate_constant_per_second": {"r²SCAN+rVV10": [-2.7, 1.4, 4.1], "rev-vdW-DF2": [1.8, 5.0, 7.1], "optB88-vdW": [-1.2, 2.5, 5.1], "spread": [4.5, 3.6, 3.0]}}}, "fastest_reaction_by_r²SCAN+rVV10_at_250_C": {"equation": "OH* + aniline → NHPh* + H₂O", "sort": "condensation of its N–H with the face's O–H group", "desorption_barrier_of_the_by_product_eV": {"r²SCAN+rVV10": 0.97, "rev-vdW-DF2": 0.82, "optB88-vdW": 0.84, "spread": "0.15 eV (15%)"}, "vibrations": "calculated", "notes_on_the_results": {"doubts": ["Its energy rises all the way to its products, with no transition state.", "A path with a saddle 0.39 eV lower was passed over, for its poorer product or its other stages."]}}, "other_reactions": [{"equation": "aniline → NHPh* + H*, by N–H scission", "no_result": "DFT followed it, but its top, its product or its rate was unsound, so its values are left out. As calculated it wasn't clearly faster than those that are given, though it might be."}]}, "SiOCH": {"cell": "1.45 nm², 109 atoms before the gas, 1×1 k-points and 540 eV", "whole_molecule": {"shortest_distances_Å": {"its N to the face's H": 1.87, "its H to the face's O": 2.24}, "bader_charge_of_the_bound_molecule_e": 0.06, "binding_energy_eV": {"r²SCAN+rVV10": -0.93, "rev-vdW-DF2": -0.91, "optB88-vdW": -1.13, "HSE06-D3(BJ)": -1.05, "ωB97M-V": -0.98, "spread": "0.22 eV (24%)"}, "vibrations": "calculated", "desorption": {"log10_prefactor_per_second_at_250_C": 17.6, "log10_rate_constant_per_second": {"r²SCAN+rVV10": [7.8, 9.7, 10.9], "rev-vdW-DF2": [8.1, 9.9, 11.1], "optB88-vdW": [5.4, 7.8, 9.3], "HSE06-D3(BJ)": [6.3, 8.5, 9.9], "ωB97M-V": [7.2, 9.2, 10.5], "spread": [2.7, 2.1, 1.8]}}}, "fastest_reaction_by_r²SCAN+rVV10_at_250_C": {"equation": "aniline → NHPh* + H*, by N–H scission, opening one of the face's Si–O bonds", "doubts": ["Some of these results are doubtful; see the notes after them."], "sort": "scission of its N–H bond", "lengths_at_its_top_Å": {"N–H, parting": 1.48, "O–Si, parting": 1.95, "H–O, forming": 1.08, "N–Si, forming": 1.84}, "bader_charge_of_the_gas's_atoms_at_its_end_e": -0.11, "vibrations": "calculated", "log10_prefactor_per_second_at_250_C": 12.2, "notes_on_the_results": {"doubts": ["By r²SCAN+rVV10 at 250 °C its product mostly falls back, so its rate rests on the assumed further step, and would be higher if that is quicker."]}}, "other_reactions": [{"equation": "OH* + aniline → NHPh* + H₂O"}]}}, "inhibitor_layers": {"oxidised Ru": {"form": "a layer of C₆H₆N from aniline, held by N–Ru bonds, in place of some of the face's OH (aniline + OH* → C₆H₆N* + H₂O)", "doubts": ["Some of these results are doubtful; see the notes after them."], "molecules_in_the_cell": 6, "molecules_per_nm2": 3.8, "height_Å": 4.5, "bonds_to_the_face": {"N–Ru": {"for_each_molecule": 1.8, "mean_Å": 2.09}}, "hydrogen_bonds": {"its N–H to the face's O": {"for_each_molecule": 0.3, "mean_Å": 2.11}}, "share_of_the_face_hidden_from_above": 0.87, "widest_opening_from_above_Å": 1.6, "widest_opening_with_one_missing_Å": 3.6, "energy_of_adding_the_first_eV": {"r²SCAN+rVV10": -0.81, "rev-vdW-DF2": -0.76, "optB88-vdW": -0.82, "spread": "0.06 eV (7%)"}, "loss_by_H₂": {"equation": "C₆H₆N* + H₂ → aniline + H*", "reaction_energy_with_the_by_product_in_the_gas_eV": {"r²SCAN+rVV10": 0.75, "rev-vdW-DF2": 0.72}, "vibrations": "calculated", "log10_rate_per_molecule_per_second": {"r²SCAN+rVV10": [-4.0, -1.3, -0.5], "rev-vdW-DF2": [-2.2, -1.3], "optB88-vdW": [-4.6, -2.5, -1.6]}}, "notes_on_the_results": {"doubts": ["Its first molecule's energy is -0.81 eV in r²SCAN+rVV10, where the separate calculation of its reactions on the clean face gave -0.07, at another site or in another pose or cell.", "The layer with a hole lies 0.3 eV above the best packing of as many molecules, and one of its face's atoms is 1.0 Å from its place on the clean face. So the hole may be more reactive than a site that was never filled.", "The program warned of the cell with 5 molecules (changed spin)."]}}, "SiOCH": {"form": "a layer of C₆H₆N and H from aniline, held by N–Si bonds, in which each molecule has opened one of the face's own bonds (aniline → C₆H₆N* + H*)", "doubts": ["Some of these results are doubtful; see the notes after them."], "height_Å": 5.3, "bonds_to_the_face": {"N–Si": {"for_each_molecule": 1.0, "mean_Å": 1.73}}, "hydrogen_bonds": {"the face's O–H to its N": {"for_each_molecule": 0.2, "mean_Å": 1.81}}, "share_of_the_face_hidden_from_above": 0.88, "widest_opening_from_above_Å": 2.2, "face's_protons_left_in_the_cell": {"O–H": 8}, "energy_of_adding_the_first_eV": {"r²SCAN+rVV10": -0.95, "rev-vdW-DF2": -0.88, "optB88-vdW": -1.04, "HSE06-D3(BJ)": -1.04, "ωB97M-V": -0.98, "spread": "0.16 eV (17%)"}, "notes_on_the_results": {"doubts": ["By r²SCAN+rVV10 this form wouldn't be taken up in 100 s at 100 Pa and then stay for a second, between 100 and 300 °C, so the layer may not form.", "Its first molecule's energy is -0.95 eV in r²SCAN+rVV10, where the separate calculation of its reactions on the clean face gave -0.54, at another site or in another pose or cell.", "The layer with a hole lies 0.5 eV above the best packing of as many molecules, and one of its face's atoms is 3.3 Å from its place on the clean face. So the hole may be more reactive than a site that was never filled."]}}}, "precursor_on_a_full_layer": {"SiOCH": "It wasn't calculated, since this layer isn't shown to stay at any of these temperatures, by any of the methods."}, "precursor_on_a_layer_with_one_molecule_missing": {"oxidised Ru": {"note": "These take the layer as given, though r²SCAN+rVV10 doesn't show it to stay at 150 °C.", "not_searched": ["The clean face's reaction Ru(EtCp)₂ → Ru(EtCp)* + EtCp* wasn't searched here."], "whole_molecule": {"shortest_distances_Å": {"its H to the face's O": 2.25}, "height_of_its_Ru_above_the_undisturbed_layer's_highest_heavy_atom_Å": -1.4, "bader_charge_of_the_bound_molecule_e": 0.08, "binding_energy_eV": {"r²SCAN+rVV10": -1.28, "rev-vdW-DF2": -1.12, "optB88-vdW": -1.55, "spread": "0.43 eV (34%)"}, "vibrations": "estimated", "desorption": {"log10_prefactor_per_second_at_250_C": 18.2, "log10_rate_constant_per_second": {"r²SCAN+rVV10": [4.3, 7.0, 8.8], "rev-vdW-DF2": [6.3, 8.6, 10.1], "optB88-vdW": [1.1, 4.4, 6.6], "spread": [5.2, 4.2]}}}, "fastest_reaction_by_r²SCAN+rVV10_at_250_C": {"equation": "Ru(EtCp)₂ → C₁₄H₁₇Ru* + H*, by C–H scission, with the H going to an inhibitor's N", "doubts": ["Some of these results are doubtful; see the notes after them."], "sort": "scission of one of its C–H bonds at an inhibitor's N", "lengths_at_its_top_Å": {"C–H, parting": 1.29}, "vibrations": "estimated", "log10_prefactor_per_second_at_250_C": 12.3, "notes_on_the_results": {"doubts": ["By r²SCAN+rVV10 at 250 °C its product mostly falls back, so its rate rests on the assumed further step, and would be higher if that is quicker.", "The search moved inhibitors by up to 2.7 Å across the face, and the energies include that. No barrier to those moves was calculated, so the layer may block more than this shows.", "Other bonds changed too, or an inhibitor was pushed up, and the energies include that."]}}, "other_reactions": [{"equation": "O–H* + Ru(EtCp)₂ → O–Ru(EtCp)* + EtCpH", "doubts": ["Some of these results are doubtful; see the notes after them."], "r²SCAN+rVV10": {"reaction_energy_with_the_by_product_in_the_gas_eV": 1.14}, "notes_on_the_results": {"doubts": ["Other bonds changed too, or an inhibitor was pushed up, and the energies include that."]}}, {"equation": "[C₆H₅N]H* + Ru(EtCp)₂ → [C₆H₅N]Ru(EtCp)* + EtCpH, where the inhibitor's group is in square brackets", "r²SCAN+rVV10": {"reaction_energy_with_the_by_product_in_the_gas_eV": 0.93}}]}, "SiOCH": "It wasn't calculated, since this layer isn't shown to stay at any of these temperatures, by any of the methods."}, "comparison": {"about": "These are calculated steps on ideal slabs, and no forecast of whether or where a film grows, even where the methods agree. A rule that we built on such steps called 22 of 50 published cases of selective deposition rightly (44%), where always saying “no selectivity” gets 25. What follows comes from the same states as the rates above. The precursor's uptake is how often an empty site gains it for at least a second. Where the bound molecule stays that long, every collision is assumed to count, less any that a calculated saddle before that state turns back. Otherwise it's the collisions times the chance of its likeliest reaction that leaves its central atom there. It has a range where a product can fall back or carry that atom off, or where the whole molecule, if it ignored its neighbours, would fill most sites but leaves within a second, as the further step that uses that state up takes a second or no time. Where r²SCAN+rVV10 has a by-product leave within that second, its calculated exit is the further step, and gives no range. By our own criterion the inhibitor stays where a lone molecule takes the layer's form within 100 s at 100 Pa, and then can't return to the gas within a second. A form that loses an H to a metal, or an acidic one to a bare metallic nitride's N or a metal's adsorbed O (whose hop to the metal is assumed), stays instead unless it's over 0.2 eV uphill in free energy, with that H adsorbed or gone as H₂ at 0.1 Pa, and always where we lack the H's energy. The layer is then taken to be complete, unless heat removes one of its molecules, or takes one over the top of a scission on a metal (other than a β hydrogen's), within a second, which may only thin it, and the precursor then has no rate. Nor has it where a form that wouldn't last crosses such a top, or loses one of two fragments other than H, sooner than it returns to the gas. Otherwise, where no form stays the surface is taken to be clean, though a few molecules may still break there, and where only another form does, whose layer wasn't calculated, the precursor has no rate. A layer is full by our own cut-off on what a further molecule gains, and a missing molecule's site is as it was before the inhibitor came. Further bonds, cross-links and reactions of a molecule's leftover ligands are left out, and only a few sorts of loss were searched. A form that has given off a by-product is assumed not to return, though on a hydroxylated oxide it might, by taking a neighbouring OH's proton.", "the_inhibitor's_fate": {"oxidised Ru": {"note": "These leave out its decomposition, which has no calculated rate.", "r²SCAN+rVV10": ["stays in another form", "stays unless it decomposes", "stays unless it decomposes"], "rev-vdW-DF2": ["stays unless it decomposes", "stays unless it decomposes", "stays unless it decomposes"], "optB88-vdW": ["stays in another form", "stays unless it decomposes", "stays unless it decomposes"]}, "SiOCH": {"r²SCAN+rVV10": ["doesn't stay by the paths that were found", "doesn't stay by the paths that were found", "doesn't stay"], "rev-vdW-DF2": ["doesn't stay by the paths that were found", "doesn't stay by the paths that were found", "doesn't stay"], "optB88-vdW": ["doesn't stay by the paths that were found", "doesn't stay by the paths that were found", "doesn't stay"], "HSE06-D3(BJ)": ["doesn't stay by the paths that were found", "doesn't stay by the paths that were found", "doesn't stay"], "ωB97M-V": ["doesn't stay by the paths that were found", "doesn't stay by the paths that were found", "doesn't stay"]}}, "log10_of_the_precursor's_uptake_on_oxidised Ru_over_that_on_SiOCH": {"without the inhibitor": {"r²SCAN+rVV10": ["18.7 to 22.7", 17.6, "12.0 to 14.4"], "rev-vdW-DF2": ["16.8 to 19.8", "13.3 to 15.1", "8.3 to 12.0"], "optB88-vdW": ["14.4 to 18.1", 13.7, "8.6 to 11.9"], "spread": [4.6, 4.3]}}, "at_250_C": {"the inhibitor": "By r²SCAN+rVV10, on oxidised Ru the inhibitor stays unless it decomposes, and on SiOCH it doesn't stay by the paths that were found. On oxidised Ru H₂ removes a better-held molecule of the layer in very roughly 10^1 s (C₆H₆N* + H₂ → aniline + H*, +0.8 eV). What that leaves can differ from the calculated gap. On oxidised Ru no rate is given for the layer's loss by heat. ", "without the inhibitor": "By r²SCAN+rVV10, on oxidised Ru the precursor is taken up by reacting (Ru(EtCp)₂ → C₁₄H₁₇Ru* + H*, by C–H scission), at very roughly 10^3 s⁻¹. On oxidised Ru the top is approximate, so the rate is rough. On SiOCH the precursor is taken up by reacting (O–H* + Ru(EtCp)₂ → O–Ru(EtCp)* + EtCpH), at under 10^-10 s⁻¹. On SiOCH part of that reaction's way has no calculated top, so the rate may be too high. Its calculated uptake is at least tenfold faster on oxidised Ru by all 3 methods."}}, "run_times": {"about": "Measured hours of all the calculations that this pair draws on, most of which other records share. A card is a GPU.", "programs": ["dft", "dft", "PET-MAD-S 1.6.0", "PET-OMat-S 1.0.0", "dft-python", "dft-python", "simple-dftd3 1.7"], "r²SCAN+rVV10": {"core_hours": 5293.47, "card_hours": 8.07}, "rev-vdW-DF2": {"core_hours": 558.6}, "optB88-vdW": {"core_hours": 615.83}, "HSE06-D3(BJ)": {"core_hours": 0.24, "card_hours": 0.1}, "ωB97M-V": {"core_hours": 0.56, "card_hours": 0.22}, "searches, and other runs": {"core_hours": 2071.39, "card_hours": 0.25}}}